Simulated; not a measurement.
{"material": "Os on AlGaAs₂(001)", "family": "semiconductors under one contact", "design": {"semiconductor": "AlGaAs2", "face": "(001)", "contact": "Os"}, "name": "Os on AlGaAs₂(001)", "semiconductor": "AlGaAs2", "semiconductor_face": "(001)", "contact": "Os", "contact_structure": "hcp", "contact_space_group": "P6_3/mmc", "spin": "none, so any magnetic order is left out", "terminating_element": null, "segregated_element": null, "method": "Periodic cells of alternating semiconductor and contact, each with two interfaces and its own orientation of the contact, which takes the strain. The learned potential PET-MAD chose each cell's endings and arrangement. Our DFT code then relaxed all but the semiconductor's middle in r²SCAN (PAW, 480 eV). A barrier joins r²SCAN's Fermi level to the bulk's HSE06 band edges through the electrostatic potential in that middle, with spin–orbit coupling in the valence edge. It and the interface energy are means of the cell's two interfaces. The interface energy is against the bulk semiconductor and the strained contact, whose strain energy is the learned potential's, at the chemical potentials given, which are in the middle of any range that is left free, and against the pure element for any added atoms. That with no reservoir has each cell at the potentials that favour it least, of those that the two crystals allow with the difference between the two mixed elements held as given. A relaxation has settled once its forces are under 0.12 eV/Å and the next step promises under 0.03 eV, or once they are under 0.35 eV/Å and two steps have gained under 0.03 eV.", "check_against_measurements": {"summary": "The calculated electron barriers were compared with 84 published values, for cleanly laid metals and a few silicides on 16 semiconductors, and their difference between two semiconductors under one contact was 0.42 eV off (root mean square), or 0.38 eV without two partly finished cases. Diamond, SiC, GaN and ZnO were then set aside, as their barriers had been 0.6 to 1.2 eV off in separate checks of changing the contact, and on the other eleven it was 0.30 eV off, against 0.58 eV for predicting none, with barriers that were 0.16 eV too low on average, and nearly 0.4 eV on ZnS, ZnTe and CdTe. The difference between two contacts on one III–V crystal was worse than predicting none, and so was that between two nitrides or other such compounds on Si or Ge. On Ge, counting a later comparison, six of the seven contacts that were calculated under 0.35 eV measure 0.49 to 0.60. The ordered alloys, InAs, GaSb, AlSb, AlP, BP, BAs, BeTe, CdSe, the polar faces of CdS, compound contacts on any of these but Si and Ge, hole barriers, interface energies and the effect of changing the face are unchecked.", "properties": {"electron barrier": {"bar": "missed, with an error in a change of 0.42 eV, against a bar of 0.40 and 1.50 for predicting no change, once two partly finished cases are counted", "least_change_taken_as_resolved": "0.45 eV"}}, "failed": {"a barrier's change between two contacts on one III–V crystal": "an error in a change of 0.22 eV, against a bar of 0.40 and 0.17 for predicting no change", "a barrier's change between two nitrides or other such compounds on Si or Ge": "an error in a change of 0.36 eV, against a bar of 0.40 and 0.26 for predicting no change"}}, "notes": ["arsenic's chemical potential is against its layers as r²SCAN relaxed them, which lie much further apart than in grey arsenic", "every interface is clean and at 0 K; the search lets the outer 3 to 4 Å of each crystal mix, which for a reactive metal can take up most or all of the contact, as that may be only 11 Å thick", "the search is short and can miss the lowest arrangement, and the barriers have no image lowering or band bending", "the k-mesh is shifted to leave out the zone's centre, so states at a band's very edge aren't sampled; a negative barrier means that the Fermi level lies in the band, and its size is rough", "VASP supplied the band edges' small steps from the k-mesh to the true extrema, and the spin–orbit shift", "the two mixed elements' chemical potentials differ as the energies of formation of AlAs and GaAs do, or as nearly as the contact allows", "AlGaAs₂ is an ordered crystal, which stands for the alloy with equal parts", "a parent compound's calculated gap is 0.2 to 0.4 eV too narrow, so this crystal's is probably narrower than the real alloy's"], "caution": "Some of these results are doubtful; see the notes after them.", "electron_barrier_eV": 0.91, "hole_barrier_eV": 0.83, "hse06_band_gap_eV": 1.74, "interface_energy_J_per_m2": 1.95, "interface_energy_with_no_reservoir_J_per_m2": 2.04, "values_are": "means over the cells", "cells_without_a_result": 0, "barrier_standard_error_eV": 0.08, "barrier_standard_error_is": "from the difference between a cell's two interfaces", "chemical_potentials_against_the_elements_eV": {"Al": -0.79, "Ga": -0.45, "As": -0.45, "Os": 0.0}, "cells": [{"contact_face": "(0001)", "contact_strains_percent": [1.6, -2.2], "area_angstrom2": 96.7, "formula": "Al24As50Ga24Os105", "electron_barrier_eV": 1.0, "hole_barrier_eV": 0.74, "interface_energy_J_per_m2": 1.93, "rough_electron_barriers_at_the_semiconductors_upper_and_lower_faces_from_the_field_in_its_middle_eV": [1.07, 0.93], "k_mesh": [4, 2, 1], "largest_force_eV_per_angstrom": 0.063, "relaxation_settled": true, "thickest_mixed_layer_angstrom": 0.0, "contact_atoms": 105, "contact_atoms_over_3.6_angstrom_from_the_semiconductors": 75, "structure_from_the_learned_potential": {"lattice_angstrom": [[-8.029, 0.0, 0.0], [-4.015, -12.044, 0.0], [-3.353, 1.302, 38.057]], "species": ["Os", "Os", "Os", "Os", "Os", "Os", "Os", "Os", "Os", "Os", "Os", "Os", "Os", "Os", "Os", "Os", "Os", "Os", "Os", "Os", "Os", "Os", "Os", "Os", "Os", "Os", "Os", "Os", "Os", "Os", "As", "As", "Al", "As", "As", "Al", "Al", "Al", "Al", "Al", "As", "As", "As", "As", "As", "As", "Ga", "Ga", "Ga", "Ga", "Ga", "Ga", "As", "As", "As", "As", "As", "As", "Al", "Al", "Al", "Al", "Al", "Al", "As", "As", "As", "As", "As", "As", "Ga", "Ga", "Ga", "Ga", "Ga", "Ga", "As", "As", "As", "As", "As", "As", "Al", "Al", "Al", "Al", "Al", "Al", "As", "As", "As", "As", "As", "As", "Ga", "Ga", "Ga", "Ga", "Ga", "Ga", "As", "As", "As", "As", "As", "As", "Al", "Al", "Al", "Al", "Al", "Al", "As", "As", "As", "As", "As", "As", "Ga", "Ga", "Ga", "Ga", "Ga", "Ga", "As", "As", "As", "As", "Os", "Os", "Os", "Os", "Os", "Os", "Os", "Os", "Os", "Os", "Os", "Os", "Os", "Os", "Os", "Os", "Os", "Os", "Os", "Os", "Os", "Os", "Os", "Os", "Os", "Os", "Os", "Os", "Os", "Os", "Os", "Os", "Os", "Os", "Os", "Os", "Os", "Os", "Os", "Os", "Os", "Os", "Os", "Os", "Os", "Os", "Os", "Os", "Os", "Os", "Os", "Os", "Os", "Os", "Os", "Os", "Os", "Os", "Os", "Os", "Os", "Os", "Os", "Os", "Os", "Os", "Os", "Os", "Os", "Os", "Os", "Os", "Os", "Os", "Os"], "cartesian_positions_angstrom": [[-4.007, -1.66, -14.655], [-8.025, -4.039, -14.656], [-1.314, -1.595, -14.643], [-2.69, -4.024, -14.638], [-6.698, -1.596, -14.638], [-9.364, -11.236, -14.627], [-5.335, -4.019, -14.632], [-6.68, -11.232, -14.635], [-4.015, -6.432, -14.6], [-4.004, -11.26, -14.603], [-9.36, -6.462, -14.581], [-6.687, -6.456, -14.573], [-5.356, -8.822, -14.577], [-10.692, -8.833, -14.558], [-8.022, -8.81, -14.541], [-5.336, -0.768, -12.566], [-1.307, -3.208, -12.578], [-2.668, -0.765, -12.579], [-8.018, -10.412, -12.546], [-6.715, -3.21, -12.564], [-8.026, -5.624, -12.535], [-4.011, -7.978, -12.498], [-10.662, -10.479, -12.458], [-2.662, -5.624, -12.476], [-5.371, -10.456, -12.482], [-5.365, -5.595, -12.46], [-4.013, -3.24, -12.353], [-6.646, -8.024, -12.303], [-9.401, -8.033, -12.302], [-8.016, -0.771, -12.305], [-2.418, -4.028, -10.565], [-5.612, -3.938, -10.488], [-3.971, -1.496, -10.525], [-1.596, 0.03, -10.528], [-6.403, -0.07, -10.452], [-8.056, -2.518, -10.482], [-6.023, -6.575, -10.15], [-10.048, -6.62, -10.154], [-6.01, -9.435, -10.151], [-10.03, -9.479, -10.141], [-8.045, -6.066, -8.715], [-8.009, -9.986, -8.706], [-4.015, -6.265, -8.594], [-4.012, -9.78, -8.593], [-3.309, -1.993, -8.224], [-8.745, -2.02, -8.203], [-3.982, -4.2, -7.17], [-8.026, -8.025, -7.182], [-4.047, -11.85, -7.168], [-7.942, -11.892, -7.091], [-8.118, -4.166, -7.084], [-4.012, -8.02, -6.948], [-9.982, -8.028, -5.652], [-2.053, -4.078, -5.624], [-6.07, -8.029, -5.651], [-6.028, -4.018, -5.761], [-10.029, -12.041, -5.761], [-5.978, -11.98, -5.626], [-10.037, -10.037, -4.256], [-2.007, -6.022, -4.256], [-6.022, -10.037, -4.256], [-6.022, -6.022, -4.256], [-6.022, -2.007, -4.256], [-2.007, -2.007, -4.256], [-8.029, -10.037, -2.844], [-8.029, -6.022, -2.844], [-4.015, -10.037, -2.844], [-4.015, -6.022, -2.844], [-4.015, -2.007, -2.844], [-8.029, -2.007, -2.844], [-8.029, -8.029, -1.422], [-8.029, -4.015, -1.422], [-4.015, -8.029, -1.422], [-4.015, -4.015, -1.422], [-8.029, -12.044, -1.422], [0.0, 0.0, -1.422], [-10.037, -8.029, 0.0], [-2.007, -4.015, 0.0], [-6.022, -8.029, 0.0], [-6.022, -4.015, 0.0], [-10.037, -12.044, 0.0], [-6.022, -12.044, 0.0], [-10.037, -10.037, 1.411], [-2.007, -6.022, 1.411], [-6.022, -10.037, 1.411], [-6.022, -6.022, 1.411], [-6.022, -2.007, 1.411], [-2.007, -2.007, 1.411], [-8.029, -10.037, 2.822], [-8.029, -6.022, 2.822], [-4.015, -10.037, 2.822], [-4.015, -6.022, 2.822], [-4.015, -2.007, 2.822], [-8.029, -2.007, 2.822], [-8.029, -8.029, 4.245], [-8.029, -4.015, 4.245], [-4.015, -8.029, 4.245], [-4.015, -4.015, 4.245], [-8.029, -12.044, 4.245], [0.0, 0.0, 4.245], [-10.037, -7.971, 5.672], [-2.007, -3.888, 5.699], [-6.022, -8.098, 5.666], [-6.022, -3.963, 5.645], [-10.036, -12.101, 5.655], [-6.021, -12.175, 5.698], [-6.024, -6.01, 6.937], [-10.038, -10.056, 6.956], [-6.023, -10.176, 7.027], [-2.006, -5.89, 7.032], [-6.02, -2.017, 7.185], [-2.006, -2.01, 7.38], [-4.072, -5.812, 8.37], [-7.974, -5.814, 8.375], [-3.984, -10.22, 8.38], [-8.063, -10.22, 8.379], [-7.891, -2.001, 8.795], [-4.149, -2.002, 8.796], [-4.029, -8.016, 9.314], [-8.01, -8.019, 9.322], [-8.622, -11.885, 10.259], [-11.447, -11.883, 10.26], [-4.589, -4.028, 10.276], [-7.45, -4.024, 10.276], [-10.04, -8.238, 10.716], [-2.007, -0.401, 10.732], [-2.006, -5.005, 10.732], [-6.019, -7.807, 10.756], [-10.036, -11.574, 12.504], [-6.022, -4.285, 12.519], [-10.035, -6.704, 12.586], [-7.381, -11.506, 12.595], [-4.661, -11.506, 12.596], [-3.371, -4.252, 12.616], [-8.671, -4.25, 12.618], [-4.694, -6.728, 12.644], [-7.347, -6.729, 12.646], [-3.349, -9.14, 12.652], [-8.692, -9.138, 12.653], [-7.354, -1.918, 12.66], [-4.687, -1.917, 12.66], [-2.007, -1.915, 12.659], [-6.02, -9.179, 12.714], [-10.035, -9.964, 14.71], [-4.691, -0.301, 14.72], [-7.35, -0.301, 14.721], [-7.353, -5.125, 14.726], [-4.688, -5.125, 14.727], [-6.02, -2.741, 14.726], [-3.339, -7.532, 14.733], [-8.701, -7.531, 14.734], [-2.006, -0.307, 14.736], [-6.021, -7.529, 14.748], [-3.348, -2.717, 14.77], [-8.694, -2.717, 14.77], [-2.007, -5.108, 14.772], [-7.368, -9.964, 14.789], [-4.673, -9.965, 14.79], [-4.684, -6.725, 16.934], [-7.362, -6.724, 16.936], [-6.022, -9.131, 16.943], [-10.037, -6.726, 16.928], [-8.707, -9.132, 16.936], [-7.364, -11.554, 16.928], [-3.339, -9.132, 16.936], [-10.037, -11.541, 16.918], [-4.69, -1.907, 16.927], [-4.681, -11.553, 16.929], [-7.355, -1.908, 16.926], [-6.023, -4.326, 16.923], [-2.009, -1.904, 16.938], [-8.694, -4.322, 16.929], [-3.352, -4.321, 16.929], [-4.686, -5.138, 19.103], [-7.361, -5.134, 19.109], [-6.023, -7.536, 19.104], [-2.008, -5.136, 19.103], [-8.7, -7.536, 19.104], [-7.363, -9.946, 19.093], [-3.346, -7.535, 19.102], [-10.037, -9.947, 19.102], [-4.686, -0.314, 19.09], [-4.683, -9.947, 19.102], [-7.359, -0.315, 19.086], [-6.022, -2.731, 19.086], [-2.008, -0.312, 19.094], [-8.699, -2.728, 19.087], [-3.349, -2.728, 19.096], [-4.684, -6.734, 21.286], [-7.362, -6.731, 21.281], [-6.029, -9.127, 21.271], [-10.042, -6.729, 21.284], [-8.694, -9.126, 21.271], [-7.362, -11.534, 21.252], [-3.348, -9.116, 21.265], [-10.039, -11.546, 21.251], [-4.691, -1.908, 21.25], [-4.684, -11.546, 21.253], [-7.363, -1.922, 21.24], [-6.021, -4.327, 21.274], [-2.007, -1.907, 21.252], [-8.706, -4.324, 21.273], [-3.348, -4.34, 21.263]]}, "structure_relaxed_in_r2scan": {"lattice_angstrom": [[-8.029, 0.0, 0.0], [-4.015, -12.044, 0.0], [-3.348, 1.307, 38.03]], "species": ["Os", "Os", "Os", "Os", "Os", "Os", "Os", "Os", "Os", "Os", "Os", "Os", "Os", "Os", "Os", "Os", "Os", "Os", "Os", "Os", "Os", "Os", "Os", "Os", "Os", "Os", "Os", "Os", "Os", "Os", "As", "As", "Al", "As", "As", "Al", "Al", "Al", "Al", "Al", "As", "As", "As", "As", "As", "As", "Ga", "Ga", "Ga", "Ga", "Ga", "Ga", "As", "As", "As", "As", "As", "As", "Al", "Al", "Al", "Al", "Al", "Al", "As", "As", "As", "As", "As", "As", "Ga", "Ga", "Ga", "Ga", "Ga", "Ga", "As", "As", "As", "As", "As", "As", "Al", "Al", "Al", "Al", "Al", "Al", "As", "As", "As", "As", "As", "As", "Ga", "Ga", "Ga", "Ga", "Ga", "Ga", "As", "As", "As", "As", "As", "As", "Al", "Al", "Al", "Al", "Al", "Al", "As", "As", "As", "As", "As", "As", "Ga", "Ga", "Ga", "Ga", "Ga", "Ga", "As", "As", "As", "As", "Os", "Os", "Os", "Os", "Os", "Os", "Os", "Os", "Os", "Os", "Os", "Os", "Os", "Os", "Os", "Os", "Os", "Os", "Os", "Os", "Os", "Os", "Os", "Os", "Os", "Os", "Os", "Os", "Os", "Os", "Os", "Os", "Os", "Os", "Os", "Os", "Os", "Os", "Os", "Os", "Os", "Os", "Os", "Os", "Os", "Os", "Os", "Os", "Os", "Os", "Os", "Os", "Os", "Os", "Os", "Os", "Os", "Os", "Os", "Os", "Os", "Os", "Os", "Os", "Os", "Os", "Os", "Os", "Os", "Os", "Os", "Os", "Os", "Os", "Os"], "cartesian_positions_angstrom": [[-4.007, -1.665, -14.668], [-8.032, -4.043, -14.651], [-1.33, -1.622, -14.657], [-2.691, -4.038, -14.651], [-6.689, -1.623, -14.651], [-9.36, -11.249, -14.634], [-5.345, -4.035, -14.646], [-6.69, -11.247, -14.646], [-4.018, -6.446, -14.601], [-4.006, -11.259, -14.621], [-9.359, -6.463, -14.593], [-6.692, -6.454, -14.584], [-5.347, -8.828, -14.589], [-10.71, -8.839, -14.574], [-8.026, -8.837, -14.579], [-5.332, -0.767, -12.586], [-1.313, -3.214, -12.578], [-2.673, -0.761, -12.593], [-8.022, -10.397, -12.547], [-6.726, -3.211, -12.575], [-8.034, -5.624, -12.531], [-4.014, -7.975, -12.487], [-10.661, -10.461, -12.484], [-2.667, -5.624, -12.513], [-5.381, -10.442, -12.508], [-5.367, -5.599, -12.482], [-4.021, -3.242, -12.331], [-6.667, -8.018, -12.38], [-9.391, -8.039, -12.353], [-8.018, -0.769, -12.368], [-2.422, -4.051, -10.559], [-5.624, -3.936, -10.495], [-3.96, -1.48, -10.523], [-1.584, 0.046, -10.557], [-6.414, -0.07, -10.499], [-8.075, -2.529, -10.502], [-6.035, -6.562, -10.168], [-10.05, -6.622, -10.185], [-5.99, -9.412, -10.184], [-10.002, -9.481, -10.16], [-8.055, -6.091, -8.687], [-7.985, -9.974, -8.689], [-4.015, -6.256, -8.596], [-3.999, -9.79, -8.595], [-3.294, -1.989, -8.229], [-8.752, -2.019, -8.22], [-3.979, -4.201, -7.177], [-8.026, -8.031, -7.157], [-4.043, -11.847, -7.174], [-7.929, -11.893, -7.086], [-8.123, -4.168, -7.088], [-4.012, -8.024, -6.959], [-9.988, -8.031, -5.648], [-2.054, -4.078, -5.626], [-6.066, -8.028, -5.648], [-6.028, -4.014, -5.759], [-10.025, -12.044, -5.758], [-5.969, -11.98, -5.625], [-10.037, -10.037, -4.256], [-2.007, -6.022, -4.256], [-6.022, -10.037, -4.256], [-6.022, -6.022, -4.256], [-6.022, -2.007, -4.256], [-2.007, -2.007, -4.256], [-8.029, -10.037, -2.844], [-8.029, -6.022, -2.844], [-4.015, -10.037, -2.844], [-4.015, -6.022, -2.844], [-4.015, -2.007, -2.844], [-8.029, -2.007, -2.844], [-8.029, -8.029, -1.422], [-8.029, -4.015, -1.422], [-4.015, -8.029, -1.422], [-4.015, -4.015, -1.422], [-8.029, -12.044, -1.422], [0.0, 0.0, -1.422], [-10.037, -8.029, 0.0], [-2.007, -4.015, 0.0], [-6.022, -8.029, 0.0], [-6.022, -4.015, 0.0], [-10.037, -12.044, 0.0], [-6.022, -12.044, 0.0], [-10.037, -10.037, 1.411], [-2.007, -6.022, 1.411], [-6.022, -10.037, 1.411], [-6.022, -6.022, 1.411], [-6.022, -2.007, 1.411], [-2.007, -2.007, 1.411], [-8.029, -10.037, 2.822], [-8.029, -6.022, 2.822], [-4.015, -10.037, 2.822], [-4.015, -6.022, 2.822], [-4.015, -2.007, 2.822], [-8.029, -2.007, 2.822], [-8.029, -8.029, 4.245], [-8.029, -4.015, 4.245], [-4.015, -8.029, 4.245], [-4.015, -4.015, 4.245], [-8.029, -12.044, 4.245], [0.0, 0.0, 4.245], [-10.037, -7.964, 5.672], [-2.007, -3.884, 5.686], [-6.022, -8.092, 5.67], [-6.022, -3.958, 5.641], [-10.037, -12.092, 5.647], [-6.022, -12.172, 5.689], [-6.021, -6.005, 6.956], [-10.037, -10.046, 6.967], [-6.021, -10.175, 7.031], [-2.006, -5.88, 7.038], [-6.022, -2.005, 7.177], [-2.007, -2.005, 7.377], [-4.063, -5.763, 8.389], [-7.978, -5.761, 8.387], [-3.985, -10.206, 8.396], [-8.058, -10.203, 8.395], [-7.891, -1.957, 8.784], [-4.153, -1.956, 8.784], [-4.029, -7.981, 9.298], [-8.012, -7.978, 9.299], [-8.595, -11.839, 10.281], [-11.476, -11.843, 10.284], [-4.578, -3.95, 10.306], [-7.467, -3.948, 10.306], [-10.036, -8.274, 10.726], [-2.008, -0.444, 10.713], [-2.006, -5.052, 10.735], [-6.02, -7.803, 10.727], [-10.039, -11.593, 12.506], [-6.023, -4.286, 12.527], [-10.037, -6.732, 12.61], [-7.373, -11.524, 12.629], [-4.674, -11.524, 12.629], [-3.372, -4.252, 12.629], [-8.674, -4.254, 12.628], [-4.716, -6.749, 12.669], [-7.331, -6.748, 12.664], [-3.341, -9.138, 12.687], [-8.71, -9.135, 12.69], [-7.351, -1.923, 12.675], [-4.703, -1.922, 12.674], [-2.009, -1.902, 12.67], [-6.025, -9.145, 12.72], [-10.04, -9.973, 14.744], [-4.69, -0.325, 14.722], [-7.355, -0.324, 14.718], [-7.357, -5.144, 14.733], [-4.683, -5.144, 14.728], [-6.024, -2.745, 14.737], [-3.346, -7.54, 14.747], [-8.7, -7.539, 14.746], [-2.01, -0.332, 14.754], [-6.025, -7.56, 14.767], [-3.355, -2.725, 14.776], [-8.693, -2.729, 14.771], [-2.009, -5.123, 14.777], [-7.365, -9.979, 14.791], [-4.681, -9.976, 14.794], [-4.686, -6.733, 16.917], [-7.363, -6.732, 16.911], [-6.023, -9.143, 16.915], [-10.038, -6.732, 16.899], [-8.705, -9.14, 16.911], [-7.364, -11.56, 16.913], [-3.341, -9.14, 16.91], [-10.037, -11.561, 16.886], [-4.695, -1.907, 16.902], [-4.68, -11.56, 16.905], [-7.356, -1.914, 16.912], [-6.022, -4.33, 16.886], [-2.007, -1.913, 16.91], [-8.692, -4.329, 16.901], [-3.351, -4.329, 16.9], [-4.685, -5.165, 19.077], [-7.362, -5.163, 19.097], [-6.025, -7.562, 19.09], [-2.008, -5.163, 19.092], [-8.7, -7.565, 19.087], [-7.362, -9.974, 19.079], [-3.349, -7.563, 19.086], [-10.04, -9.976, 19.097], [-4.684, -0.345, 19.088], [-4.685, -9.976, 19.094], [-7.36, -0.344, 19.083], [-6.024, -2.761, 19.074], [-2.01, -0.346, 19.088], [-8.704, -2.757, 19.069], [-3.351, -2.756, 19.077], [-4.686, -6.734, 21.291], [-7.358, -6.733, 21.281], [-6.026, -9.129, 21.265], [-10.041, -6.725, 21.273], [-8.693, -9.129, 21.268], [-7.358, -11.542, 21.253], [-3.347, -9.121, 21.26], [-10.037, -11.552, 21.238], [-4.689, -1.92, 21.245], [-4.679, -11.553, 21.243], [-7.364, -1.922, 21.255], [-6.019, -4.33, 21.258], [-2.007, -1.916, 21.245], [-8.707, -4.33, 21.259], [-3.347, -4.338, 21.258]]}}, {"contact_face": "(0001)", "contact_strains_percent": [3.7, -0.2], "area_angstrom2": 80.6, "formula": "Al20As44Ga21Os96", "electron_barrier_eV": 0.86, "hole_barrier_eV": 0.88, "interface_energy_J_per_m2": 1.93, "k_mesh": [6, 2, 1], "largest_force_eV_per_angstrom": 0.099, "relaxation_settled": true, "thickest_mixed_layer_angstrom": 0.0, "contact_atoms": 96, "contact_atoms_over_3.6_angstrom_from_the_semiconductors": 73, "structure_from_the_learned_potential": {"lattice_angstrom": [[4.015, 4.015, 0.0], [-12.044, 8.029, 0.0], [4.977, -0.767, 41.027]], "species": ["Os", "Os", "Os", "Os", "Os", "Os", "Os", "Os", "Os", "Os", "Os", "Os", "Os", "Os", "Os", "Os", "Os", "Os", "Os", "Os", "Os", "Os", "Os", "Os", "As", "As", "As", "Al", "Al", "As", "Al", "Al", "Ga", "Al", "As", "As", "As", "As", "As", "Ga", "Ga", "Ga", "Ga", "Ga", "As", "As", "As", "As", "As", "Al", "Al", "Al", "Al", "Al", "As", "As", "As", "As", "As", "Ga", "Ga", "Ga", "Ga", "Ga", "As", "As", "As", "As", "As", "Al", "Al", "Al", "Al", "Al", "As", "As", "As", "As", "As", "Ga", "Ga", "Ga", "Ga", "Ga", "As", "As", "As", "As", "As", "Al", "Al", "Al", "Al", "Al", "As", "As", "As", "As", "As", "Ga", "Ga", "Ga", "Ga", "Ga", "As", "As", "As", "As", "As", "Os", "Os", "Os", "Os", "Os", "Os", "Os", "Os", "Os", "Os", "Os", "Os", "Os", "Os", "Os", "Os", "Os", "Os", "Os", "Os", "Os", "Os", "Os", "Os", "Os", "Os", "Os", "Os", "Os", "Os", "Os", "Os", "Os", "Os", "Os", "Os", "Os", "Os", "Os", "Os", "Os", "Os", "Os", "Os", "Os", "Os", "Os", "Os", "Os", "Os", "Os", "Os", "Os", "Os", "Os", "Os", "Os", "Os", "Os", "Os", "Os", "Os", "Os", "Os", "Os", "Os", "Os", "Os", "Os", "Os", "Os", "Os"], "cartesian_positions_angstrom": [[-2.034, 5.569, -14.927], [-2.731, 8.282, -14.905], [-4.029, 3.572, -14.917], [-10.061, 7.614, -14.868], [3.289, 4.243, -14.898], [-1.391, 2.901, -14.903], [-8.078, 9.602, -14.847], [-4.747, 6.274, -14.876], [1.304, 2.283, -14.867], [-5.403, 8.928, -14.845], [-7.412, 6.909, -14.824], [0.658, 4.938, -14.862], [-1.571, 7.111, -12.889], [-3.549, 5.104, -12.863], [-7.608, 11.225, -12.777], [-0.305, 1.771, -12.802], [-0.954, 4.442, -12.795], [-9.672, 9.2, -12.719], [-6.981, 8.47, -12.689], [-4.231, 7.779, -12.712], [-8.994, 6.457, -12.678], [-6.259, 5.749, -12.679], [-2.9, 2.509, -12.678], [1.811, 3.875, -12.704], [-2.479, 8.018, -10.801], [-10.157, 7.724, -10.769], [-5.459, 8.79, -10.758], [-4.536, 6.094, -10.787], [-0.625, 6.022, -10.794], [-2.502, 4.163, -10.771], [-7.474, 6.798, -10.72], [-8.199, 9.812, -10.762], [1.045, 2.571, -10.724], [-1.846, 1.436, -10.507], [-0.123, 1.961, -8.697], [0.207, 5.916, -8.566], [-7.601, 9.987, -8.454], [-7.299, 6.143, -8.324], [-4.768, 6.05, -8.348], [-8.025, 11.998, -7.192], [-0.08, 3.945, -7.18], [-4.069, 3.922, -7.156], [-4.033, 8.071, -7.074], [-7.984, 8.125, -7.001], [-10.05, 8.032, -5.688], [-2.021, 7.977, -5.675], [-5.985, 8.073, -5.592], [1.981, 3.999, -5.738], [-2.053, 4.025, -5.715], [-6.022, 10.037, -4.256], [-2.007, 6.022, -4.256], [-6.022, 6.022, -4.256], [-10.037, 10.037, -4.256], [-2.007, 2.007, -4.256], [-8.029, 6.022, -2.844], [0.0, 6.022, -2.844], [-4.015, 6.022, -2.844], [-8.029, 10.037, -2.844], [0.0, 2.007, -2.844], [-8.029, 8.029, -1.422], [-4.015, 4.015, -1.422], [-4.015, 8.029, -1.422], [0.0, 0.0, -1.422], [0.0, 4.015, -1.422], [-10.037, 8.029, 0.0], [-2.007, 8.029, 0.0], [-6.022, 8.029, 0.0], [2.007, 4.015, 0.0], [-2.007, 4.015, 0.0], [-6.022, 10.037, 1.411], [-2.007, 6.022, 1.411], [-6.022, 6.022, 1.411], [-10.037, 10.037, 1.411], [-2.007, 2.007, 1.411], [-8.029, 6.022, 2.822], [0.0, 6.022, 2.822], [-4.015, 6.022, 2.822], [-8.029, 10.037, 2.822], [0.0, 2.007, 2.822], [-8.029, 8.029, 4.245], [-4.015, 4.015, 4.245], [-4.015, 8.029, 4.245], [0.0, 0.0, 4.245], [0.0, 4.015, 4.245], [-10.055, 8.05, 5.722], [-2.014, 8.017, 5.604], [-6.035, 8.083, 5.648], [2.015, 3.958, 5.738], [-1.974, 3.958, 5.682], [-6.04, 6.03, 6.928], [-2.042, 6.02, 6.978], [-1.914, 1.951, 7.137], [-6.182, 10.054, 7.134], [-9.947, 10.003, 7.262], [-0.018, 6.228, 8.322], [-8.022, 5.967, 8.315], [-4.072, 6.014, 8.359], [0.033, 2.004, 8.746], [-8.025, 10.204, 8.784], [-0.214, 4.268, 9.625], [-7.873, 7.962, 9.661], [-4.002, 8.016, 9.717], [-4.124, 4.098, 9.874], [0.302, 1.335, 11.192], [-2.134, 4.456, 11.206], [-5.919, 7.88, 11.254], [-2.126, 7.837, 11.345], [-9.488, 7.174, 11.418], [1.418, 4.354, 11.452], [-2.422, 6.101, 13.127], [-5.81, 9.46, 13.174], [-7.734, 7.53, 13.244], [0.919, 2.79, 13.275], [-1.07, 0.816, 13.287], [-10.504, 8.238, 13.295], [-4.438, 4.138, 13.309], [0.25, 5.524, 13.316], [-5.145, 6.816, 13.319], [-7.112, 4.858, 13.329], [-8.467, 10.193, 13.347], [-1.799, 3.46, 13.361], [-7.312, 9.065, 15.363], [-3.944, 5.714, 15.364], [-4.672, 8.391, 15.36], [-1.318, 5.052, 15.372], [-1.981, 7.7, 15.368], [-9.322, 7.054, 15.372], [-7.999, 11.73, 15.398], [1.365, 4.376, 15.406], [-9.998, 9.735, 15.4], [-6.664, 6.391, 15.39], [-0.62, 2.35, 15.416], [-3.328, 3.03, 15.413], [-7.114, 4.819, 17.54], [-4.439, 4.165, 17.547], [-5.094, 6.834, 17.541], [-2.425, 6.168, 17.548], [0.241, 5.491, 17.559], [-1.09, 0.808, 17.556], [-10.449, 8.17, 17.544], [-1.756, 3.494, 17.556], [0.925, 2.823, 17.559], [-8.439, 10.175, 17.564], [-5.768, 9.513, 17.536], [-7.774, 7.508, 17.544], [-1.973, 7.72, 19.697], [-3.314, 3.04, 19.693], [-3.979, 5.713, 19.699], [-1.308, 5.044, 19.7], [1.374, 4.376, 19.702], [-7.99, 11.733, 19.693], [-9.325, 7.047, 19.692], [-0.635, 2.366, 19.698], [-9.998, 9.725, 19.693], [-7.316, 9.054, 19.695], [-4.646, 8.386, 19.69], [-6.651, 6.378, 19.69], [-7.108, 4.824, 21.851], [-4.439, 4.16, 21.852], [-5.098, 6.836, 21.852], [-2.43, 6.168, 21.852], [0.247, 5.502, 21.841], [-1.084, 0.811, 21.844], [-10.449, 8.169, 21.833], [-1.762, 3.491, 21.844], [0.921, 2.819, 21.838], [-8.441, 10.176, 21.839], [-5.764, 9.508, 21.843], [-7.77, 7.498, 21.845], [-1.977, 7.71, 24.014], [-3.322, 3.039, 23.995], [-3.977, 5.709, 24.012], [-1.309, 5.052, 23.991], [1.364, 4.378, 23.977], [-7.975, 11.728, 23.978], [-9.331, 7.05, 23.984], [-0.633, 2.371, 23.978], [-9.998, 9.717, 23.974], [-7.316, 9.055, 23.988], [-4.642, 8.395, 24.007], [-6.648, 6.373, 24.002]]}, "structure_relaxed_in_r2scan": {"lattice_angstrom": [[4.015, 4.015, 0.0], [-12.044, 8.029, 0.0], [4.948, -0.763, 40.957]], "species": ["Os", "Os", "Os", "Os", "Os", "Os", "Os", "Os", "Os", "Os", "Os", "Os", "Os", "Os", "Os", "Os", "Os", "Os", "Os", "Os", "Os", "Os", "Os", "Os", "As", "As", "As", "Al", "Al", "As", "Al", "Al", "Ga", "Al", "As", "As", "As", "As", "As", "Ga", "Ga", "Ga", "Ga", "Ga", "As", "As", "As", "As", "As", "Al", "Al", "Al", "Al", "Al", "As", "As", "As", "As", "As", "Ga", "Ga", "Ga", "Ga", "Ga", "As", "As", "As", "As", "As", "Al", "Al", "Al", "Al", "Al", "As", "As", "As", "As", "As", "Ga", "Ga", "Ga", "Ga", "Ga", "As", "As", "As", "As", "As", "Al", "Al", "Al", "Al", "Al", "As", "As", "As", "As", "As", "Ga", "Ga", "Ga", "Ga", "Ga", "As", "As", "As", "As", "As", "Os", "Os", "Os", "Os", "Os", "Os", "Os", "Os", "Os", "Os", "Os", "Os", "Os", "Os", "Os", "Os", "Os", "Os", "Os", "Os", "Os", "Os", "Os", "Os", "Os", "Os", "Os", "Os", "Os", "Os", "Os", "Os", "Os", "Os", "Os", "Os", "Os", "Os", "Os", "Os", "Os", "Os", "Os", "Os", "Os", "Os", "Os", "Os", "Os", "Os", "Os", "Os", "Os", "Os", "Os", "Os", "Os", "Os", "Os", "Os", "Os", "Os", "Os", "Os", "Os", "Os", "Os", "Os", "Os", "Os", "Os", "Os"], "cartesian_positions_angstrom": [[-2.01, 5.589, -14.912], [-2.7, 8.278, -14.881], [-4.023, 3.576, -14.899], [-10.041, 7.602, -14.852], [3.328, 4.266, -14.869], [-1.35, 2.912, -14.892], [-8.041, 9.617, -14.821], [-4.726, 6.28, -14.845], [1.312, 2.27, -14.859], [-5.372, 8.928, -14.82], [-7.395, 6.915, -14.775], [0.668, 4.926, -14.861], [-1.533, 7.102, -12.86], [-3.52, 5.11, -12.85], [-7.582, 11.227, -12.756], [-0.261, 1.795, -12.782], [-0.934, 4.463, -12.802], [-9.632, 9.2, -12.744], [-6.968, 8.482, -12.661], [-4.185, 7.772, -12.677], [-8.972, 6.454, -12.598], [-6.232, 5.754, -12.617], [-2.875, 2.511, -12.696], [1.813, 3.854, -12.698], [-2.45, 8.006, -10.776], [-10.138, 7.784, -10.744], [-5.424, 8.776, -10.75], [-4.512, 6.101, -10.756], [-0.568, 5.994, -10.777], [-2.475, 4.142, -10.771], [-7.439, 6.866, -10.679], [-8.256, 9.881, -10.72], [1.012, 2.577, -10.71], [-1.686, 1.376, -10.582], [-0.121, 1.947, -8.662], [0.235, 5.915, -8.552], [-7.529, 9.987, -8.445], [-7.305, 6.13, -8.313], [-4.786, 6.039, -8.332], [-8.024, 11.984, -7.182], [-0.104, 3.953, -7.173], [-4.087, 3.898, -7.144], [-4.046, 8.065, -7.073], [-7.993, 8.122, -7.006], [-10.054, 8.028, -5.679], [-2.036, 7.98, -5.665], [-5.995, 8.075, -5.587], [1.971, 3.997, -5.739], [-2.071, 4.023, -5.704], [-6.022, 10.037, -4.256], [-2.007, 6.022, -4.256], [-6.022, 6.022, -4.256], [-10.037, 10.037, -4.256], [-2.007, 2.007, -4.256], [-8.029, 6.022, -2.844], [0.0, 6.022, -2.844], [-4.015, 6.022, -2.844], [-8.029, 10.037, -2.844], [0.0, 2.007, -2.844], [-8.029, 8.029, -1.422], [-4.015, 4.015, -1.422], [-4.015, 8.029, -1.422], [0.0, 0.0, -1.422], [0.0, 4.015, -1.422], [-10.037, 8.029, 0.0], [-2.007, 8.029, 0.0], [-6.022, 8.029, 0.0], [2.007, 4.015, 0.0], [-2.007, 4.015, 0.0], [-6.022, 10.037, 1.411], [-2.007, 6.022, 1.411], [-6.022, 6.022, 1.411], [-10.037, 10.037, 1.411], [-2.007, 2.007, 1.411], [-8.029, 6.022, 2.822], [0.0, 6.022, 2.822], [-4.015, 6.022, 2.822], [-8.029, 10.037, 2.822], [0.0, 2.007, 2.822], [-8.029, 8.029, 4.245], [-4.015, 4.015, 4.245], [-4.015, 8.029, 4.245], [0.0, 0.0, 4.245], [0.0, 4.015, 4.245], [-10.055, 8.054, 5.715], [-2.017, 8.006, 5.592], [-6.031, 8.083, 5.632], [2.015, 3.953, 5.731], [-1.973, 3.953, 5.67], [-6.033, 6.025, 6.908], [-2.039, 6.01, 6.978], [-1.915, 1.951, 7.138], [-6.176, 10.046, 7.128], [-9.94, 10.002, 7.268], [-0.017, 6.227, 8.311], [-8.01, 5.973, 8.291], [-4.077, 5.993, 8.345], [0.039, 1.994, 8.764], [-8.01, 10.202, 8.774], [-0.226, 4.262, 9.613], [-7.819, 7.96, 9.664], [-3.977, 8.009, 9.673], [-4.115, 4.088, 9.895], [0.328, 1.355, 11.23], [-2.123, 4.458, 11.192], [-5.873, 7.882, 11.245], [-2.141, 7.848, 11.324], [-9.455, 7.198, 11.427], [1.378, 4.452, 11.451], [-2.395, 6.113, 13.122], [-5.807, 9.468, 13.167], [-7.73, 7.527, 13.248], [0.919, 2.822, 13.284], [-1.082, 0.814, 13.317], [-10.513, 8.248, 13.299], [-4.458, 4.143, 13.328], [0.26, 5.539, 13.345], [-5.144, 6.835, 13.36], [-7.082, 4.846, 13.347], [-8.463, 10.192, 13.356], [-1.798, 3.493, 13.384], [-7.319, 9.057, 15.356], [-3.956, 5.706, 15.382], [-4.65, 8.42, 15.373], [-1.306, 5.072, 15.399], [-1.969, 7.726, 15.404], [-9.321, 7.066, 15.387], [-7.994, 11.73, 15.41], [1.364, 4.38, 15.416], [-10.0, 9.744, 15.406], [-6.682, 6.393, 15.413], [-0.629, 2.367, 15.42], [-3.338, 3.04, 15.432], [-7.111, 4.835, 17.536], [-4.447, 4.179, 17.53], [-5.097, 6.849, 17.51], [-2.43, 6.187, 17.517], [0.244, 5.506, 17.54], [-1.095, 0.829, 17.532], [-10.45, 8.183, 17.52], [-1.755, 3.51, 17.535], [0.914, 2.835, 17.536], [-8.441, 10.182, 17.558], [-5.776, 9.528, 17.512], [-7.785, 7.522, 17.53], [-1.974, 7.719, 19.703], [-3.314, 3.044, 19.687], [-3.978, 5.714, 19.7], [-1.308, 5.054, 19.695], [1.368, 4.379, 19.691], [-7.991, 11.743, 19.669], [-9.328, 7.05, 19.687], [-0.636, 2.372, 19.692], [-10.001, 9.73, 19.68], [-7.313, 9.052, 19.673], [-4.647, 8.393, 19.672], [-6.649, 6.385, 19.675], [-7.12, 4.842, 21.846], [-4.447, 4.17, 21.839], [-5.107, 6.86, 21.829], [-2.438, 6.183, 21.838], [0.241, 5.515, 21.832], [-1.093, 0.818, 21.821], [-10.455, 8.184, 21.794], [-1.768, 3.505, 21.826], [0.919, 2.828, 21.817], [-8.45, 10.194, 21.814], [-5.768, 9.523, 21.815], [-7.785, 7.509, 21.821], [-1.98, 7.714, 23.987], [-3.325, 3.041, 23.972], [-3.982, 5.71, 23.991], [-1.316, 5.058, 23.966], [1.36, 4.384, 23.952], [-7.976, 11.74, 23.952], [-9.334, 7.056, 23.98], [-0.642, 2.376, 23.951], [-10.005, 9.714, 23.963], [-7.323, 9.058, 23.957], [-4.648, 8.389, 23.995], [-6.648, 6.386, 23.978]]}}, {"contact_face": "(10-10)", "contact_strains_percent": [3.7, -1.4], "area_angstrom2": 48.4, "formula": "Al11As23Ga13Os47", "electron_barrier_eV": 0.86, "hole_barrier_eV": 0.88, "interface_energy_J_per_m2": 1.99, "rough_electron_barriers_at_the_semiconductors_upper_and_lower_faces_from_the_field_in_its_middle_eV": [1.1, 0.61], "depth_of_the_deepest_atom_whose_bonding_differs_from_the_bulks_angstrom": 4.2, "k_mesh": [6, 4, 1], "largest_force_eV_per_angstrom": 0.08, "relaxation_settled": true, "thickest_mixed_layer_angstrom": 0.3, "contact_atoms": 47, "contact_atoms_over_3.6_angstrom_from_the_semiconductors": 30, "structure_from_the_learned_potential": {"lattice_angstrom": [[4.015, 4.015, 0.0], [-8.029, 4.015, 0.0], [0.474, -1.518, 34.891]], "species": ["Os", "Os", "Os", "Os", "Os", "Os", "Os", "Os", "Os", "Os", "Os", "Os", "Al", "Os", "Os", "Os", "As", "As", "Al", "Ga", "Ga", "Ga", "As", "As", "As", "Al", "Al", "Al", "As", "As", "As", "Ga", "Ga", "Ga", "As", "As", "As", "Al", "Al", "Al", "As", "As", "As", "Ga", "Ga", "Ga", "As", "As", "As", "Al", "Al", "Al", "As", "As", "As", "Ga", "Ga", "Ga", "As", "As", "Ga", "As", "Os", "Os", "Os", "Os", "Os", "Os", "Os", "Os", "Os", "Os", "Os", "Os", "Os", "Os", "Os", "Os", "Os", "Os", "Os", "Os", "Os", "Os", "Os", "Os", "Os", "Os", "Os", "Os", "Os", "Os", "Os", "Os"], "cartesian_positions_angstrom": [[-6.754, 4.51, -12.715], [-1.73, 3.491, -12.711], [0.268, 5.506, -12.692], [-4.777, 6.528, -12.678], [-4.249, 4.005, -11.983], [-2.264, 6.0, -11.978], [-1.205, 1.013, -11.907], [0.736, 2.995, -11.891], [-5.843, 5.452, -10.394], [-3.7, 7.55, -10.361], [-2.755, 2.458, -10.394], [-0.747, 4.552, -10.358], [-5.292, 3.0, -9.757], [1.777, 3.982, -9.614], [-3.35, 4.921, -9.583], [-0.246, 1.996, -9.406], [-4.663, 6.478, -8.264], [0.34, 5.523, -8.221], [-1.73, 3.63, -8.161], [0.812, 3.11, -7.347], [-4.122, 4.083, -7.164], [0.015, 0.569, -7.224], [-6.079, 4.031, -5.746], [2.168, 4.025, -5.562], [-2.043, 3.985, -5.701], [-2.007, 6.022, -4.256], [2.007, 2.007, -4.256], [-2.007, 2.007, -4.256], [0.0, 6.022, -2.844], [-4.015, 6.022, -2.844], [0.0, 2.007, -2.844], [-4.015, 4.015, -1.422], [0.0, 0.0, -1.422], [0.0, 4.015, -1.422], [-6.022, 4.015, 0.0], [2.007, 4.015, 0.0], [-2.007, 4.015, 0.0], [-2.007, 6.022, 1.411], [2.007, 2.007, 1.411], [-2.007, 2.007, 1.411], [0.0, 6.022, 2.822], [-4.015, 6.022, 2.822], [0.0, 2.007, 2.822], [-4.015, 4.015, 4.245], [0.0, 0.0, 4.245], [0.0, 4.015, 4.245], [-5.992, 4.048, 5.687], [2.005, 4.05, 5.668], [-2.035, 3.957, 5.672], [-1.944, 5.988, 7.008], [1.948, 2.082, 7.103], [-2.034, 1.981, 7.186], [-3.941, 6.144, 8.389], [-0.008, 1.83, 8.46], [-0.098, 5.608, 8.59], [-4.234, 3.903, 9.207], [0.275, 2.453, 10.756], [-3.738, 6.549, 10.792], [-5.935, 4.679, 10.981], [2.518, 4.198, 11.142], [-0.7, 5.467, 11.209], [-2.719, 3.569, 11.389], [-2.219, 6.972, 12.736], [0.707, 3.996, 12.76], [-1.28, 2.001, 12.768], [-4.276, 4.986, 12.8], [3.251, 3.5, 13.531], [1.227, 1.473, 13.552], [-3.779, 2.48, 13.573], [-1.777, 4.493, 13.593], [1.741, 4.985, 15.113], [-3.276, 6.015, 15.118], [-0.266, 2.985, 15.118], [-5.294, 3.981, 15.119], [2.238, 2.477, 15.864], [0.238, 0.484, 15.871], [-2.778, 3.486, 15.891], [-0.764, 5.499, 15.898], [-4.285, 4.996, 17.468], [0.741, 3.988, 17.473], [-2.278, 7.004, 17.479], [-1.27, 1.977, 17.472], [-1.776, 4.489, 18.242], [3.242, 3.484, 18.248], [-3.778, 2.487, 18.248], [1.241, 1.485, 18.25], [-3.289, 5.989, 19.827], [1.739, 4.992, 19.828], [-5.285, 3.993, 19.829], [-0.272, 2.981, 19.824], [-0.772, 5.49, 20.595], [0.236, 0.473, 20.596], [-2.782, 3.489, 20.615], [2.235, 2.484, 20.613]]}, "structure_relaxed_in_r2scan": {"lattice_angstrom": [[4.015, 4.015, 0.0], [-8.029, 4.015, 0.0], [0.475, -1.512, 34.875]], "species": ["Os", "Os", "Os", "Os", "Os", "Os", "Os", "Os", "Os", "Os", "Os", "Os", "Al", "Os", "Os", "Os", "As", "As", "Al", "Ga", "Ga", "Ga", "As", "As", "As", "Al", "Al", "Al", "As", "As", "As", "Ga", "Ga", "Ga", "As", "As", "As", "Al", "Al", "Al", "As", "As", "As", "Ga", "Ga", "Ga", "As", "As", "As", "Al", "Al", "Al", "As", "As", "As", "Ga", "Ga", "Ga", "As", "As", "Ga", "As", "Os", "Os", "Os", "Os", "Os", "Os", "Os", "Os", "Os", "Os", "Os", "Os", "Os", "Os", "Os", "Os", "Os", "Os", "Os", "Os", "Os", "Os", "Os", "Os", "Os", "Os", "Os", "Os", "Os", "Os", "Os", "Os"], "cartesian_positions_angstrom": [[-6.745, 4.511, -12.714], [-1.724, 3.486, -12.696], [0.261, 5.5, -12.681], [-4.794, 6.512, -12.656], [-4.255, 3.976, -11.978], [-2.26, 5.996, -11.981], [-1.2, 1.004, -11.916], [0.722, 2.979, -11.903], [-5.865, 5.449, -10.396], [-3.708, 7.555, -10.348], [-2.752, 2.434, -10.392], [-0.728, 4.543, -10.35], [-5.316, 2.987, -9.727], [1.788, 3.958, -9.619], [-3.374, 4.903, -9.599], [-0.263, 1.996, -9.388], [-4.666, 6.491, -8.273], [0.391, 5.527, -8.232], [-1.724, 3.678, -8.153], [0.815, 3.085, -7.366], [-4.09, 4.152, -7.158], [0.021, 0.567, -7.217], [-6.066, 4.039, -5.743], [2.16, 4.016, -5.576], [-2.016, 3.995, -5.687], [-2.007, 6.022, -4.256], [2.007, 2.007, -4.256], [-2.007, 2.007, -4.256], [0.0, 6.022, -2.844], [-4.015, 6.022, -2.844], [0.0, 2.007, -2.844], [-4.015, 4.015, -1.422], [0.0, 0.0, -1.422], [0.0, 4.015, -1.422], [-6.022, 4.015, 0.0], [2.007, 4.015, 0.0], [-2.007, 4.015, 0.0], [-2.007, 6.022, 1.411], [2.007, 2.007, 1.411], [-2.007, 2.007, 1.411], [0.0, 6.022, 2.822], [-4.015, 6.022, 2.822], [0.0, 2.007, 2.822], [-4.015, 4.015, 4.245], [0.0, 0.0, 4.245], [0.0, 4.015, 4.245], [-5.994, 4.056, 5.677], [2.005, 4.057, 5.666], [-2.031, 3.972, 5.659], [-1.934, 5.998, 7.009], [1.943, 2.083, 7.11], [-2.025, 2.005, 7.179], [-3.931, 6.132, 8.393], [-0.013, 1.78, 8.475], [-0.086, 5.622, 8.591], [-4.24, 3.899, 9.194], [0.296, 2.445, 10.751], [-3.768, 6.568, 10.802], [-5.919, 4.639, 10.941], [2.469, 4.219, 11.106], [-0.736, 5.444, 11.241], [-2.705, 3.571, 11.384], [-2.244, 6.979, 12.737], [0.703, 3.985, 12.769], [-1.264, 1.986, 12.762], [-4.286, 4.994, 12.798], [3.235, 3.494, 13.53], [1.223, 1.469, 13.564], [-3.778, 2.484, 13.561], [-1.798, 4.476, 13.588], [1.732, 4.98, 15.127], [-3.274, 6.021, 15.113], [-0.264, 2.99, 15.118], [-5.302, 3.975, 15.125], [2.238, 2.47, 15.851], [0.24, 0.49, 15.86], [-2.781, 3.484, 15.871], [-0.762, 5.5, 15.888], [-4.283, 4.996, 17.466], [0.738, 3.981, 17.468], [-2.286, 6.997, 17.469], [-1.275, 1.978, 17.468], [-1.778, 4.484, 18.231], [3.237, 3.484, 18.239], [-3.783, 2.486, 18.233], [1.237, 1.479, 18.236], [-3.291, 5.986, 19.824], [1.738, 4.993, 19.828], [-5.287, 3.996, 19.823], [-0.275, 2.975, 19.822], [-0.777, 5.482, 20.581], [0.234, 0.468, 20.584], [-2.792, 3.488, 20.611], [2.234, 2.487, 20.603]]}}], "notes_on_the_results": {"notes": ["the search could add or remove atoms at the chemical potentials given, as if from a reservoir, and the interface energy includes what that gained; had the two crystals been their only source, with pure elements left over or the alloy's proportions shifted, the same cells would give 2.04 J/m², or less if those elements reacted in turn", "along (001) this ordered alloy is a stack of pure planes, and the search tried only three of each face's four endings, so which parent compound's layer meets the contact, and a surplus of up to a plane, may come from that limit or from only a slight preference"]}, "run_times": ["structure search with the learned potential PET-MAD, 5 runs (94 to 217 atoms): 509 to 1,394 s each on 16 vCPUs (AMD EPYC).", "r²SCAN relaxation in our DFT code (203 atoms): 235 s on 60 vCPUs (AMD EPYC).", "r²SCAN single point in our DFT code (203 atoms): 504 s on 60 vCPUs (AMD EPYC).", "r²SCAN relaxation in our DFT code, 2 runs (94 to 181 atoms): 126 to 563 s each on 16 vCPUs (AMD EPYC).", "r²SCAN single point in our DFT code (181 atoms): 209 s on 60 vCPUs (AMD EPYC).", "r²SCAN single point in our DFT code (94 atoms): 144 s on 16 vCPUs (AMD EPYC)."]}